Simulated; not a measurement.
{"material": "amorphous SiO₂/largely crystalline HfO₂ with an oxide layer of 75% Sn and 25% Sc", "family": "dipole layers between amorphous silica and largely crystalline hafnia", "design": {"dopant": "Sc", "codopant": "Sn", "share": 75}, "added_cations_1e14_per_cm2": {"Sc": 1.81, "Sn": 5.44}, "method": "Learned potentials made this structure. NEP89 quenched the two films, and PET-MAD relaxed them, and then, with every mass set to 25 u, melted the middle of the stack at 5000 K, held it at 3200 K for 4.5 ps, cooled it to 1400 K in 9 ps and then to 100 K, and relaxed it. r²SCAN in our DFT code at 500 eV (PAW, Γ point, dipole correction) then relaxed it for up to 12 steps, towards 0.12 eV/Å. Atoms tagged 0 stayed where the potentials put them, and those tagged 2 moved as one body. The undoped stacks' and crystalline oxides' values were calculated beforehand in our DFT code, with the same PAW files. A threshold shift is the vacuum step of a blank, which is the same stack with a layer of HfO₂, less this stack's.", "check_against_measurements": {"summary": "This method missed its check against measured shifts twice. At first, against the stack with no layer, only three of La, Al, Y, Mg and Sc had the right sign, where four were asked. The blank was brought in after that, and Ti, Ta, Sr and three lanthanides were tried, the last with Y standing in for them in the melt. Differences between layers were then 0.32 V off (root mean square), where 0.25 was allowed and predicting no change gives 0.44. Against the blank, ten of the 11 shifts were too negative, and two of the three measured as positive weren't reproduced. The most negative shift was about twice the largest reported for it, and for the four new elements with negative measured shifts, differences were no better than predicting none. So the check supports a large change's direction, and not its size. Most measured doses are unknown, and two values are inferred from abstracts. The other elements, and the gap, thickness and energy, are unchecked.", "properties": {"threshold shift": {"bar": "missed, with differences between layers 0.32 V off, where 0.25 was allowed and predicting no change gives 0.44, and two of three measured positive shifts not reproduced", "least_change_taken_as_resolved": "0.75 V"}}}, "limits": "There is no silicon channel, gate metal or fixed charge, and the layer was put at the interface by hand. The potentials have no explicit long-range electrostatics. PET-MAD's energies favour large dipoles more than r²SCAN's do, so it probably exaggerates differences between layers. The slab's free faces can set its gap. The melt's height is fixed by an assumed volume for each oxide, which the added thickness mostly repeats.", "zero_of_the_shifts": "The blank only adds HfO₂ to HfO₂, which should shift nothing, yet its vacuum step lies 0.26 ± 0.05 V from that of the stack with no layer, for an unknown cause. So the zero of these shifts is unsure by about that much, and those from the blank were mostly more negative than the measured ones. This layer's mean shift is negative from the blank and positive from the stack with no layer, so the calculation doesn't show which way it moves a threshold.", "cells": 120, "threshold_shift_V": {"mean": -0.063, "standard_error": 0.071}, "added_thickness_angstrom": {"mean": 2.643, "standard_error": 0.023}, "slab_gap_r2SCAN_plus_HSE06_opening_eV": {"mean": 3.867, "standard_error": 0.057}, "energy_per_cation_from_crystalline_oxide_eV": {"mean": 0.592, "standard_error": 0.03}, "single_cells_shifts_V": [-0.53, -0.06, 0.52, -1.35, -1.03, 0.31, -1.06, -0.36, 0.49, 0.56, 0.15, -0.21, 0.42, -0.43, -1.24, -0.92, 0.64, 0.12, -0.8, -0.6, -0.12, 0.8, 0.4, 0.19, -0.34, 1.27, -1.26, 0.79, 0.94, 0.27, 0.12, 1.7, -0.44, 0.4, 0.98, -0.42, -0.69, -0.24, -0.01, 0.4, -0.55, -0.03, -0.67, 1.39, 0.66, 0.13, 0.83, 0.11, 0.6, 0.03, 1.01, 0.41, 1.18, 1.26, -0.95, -1.35, 0.18, -0.63, -1.05, -1.86, 0.01, -1.09, -0.39, 0.19, -0.25, -0.08, 0.22, -0.24, 0.49, -0.25, -1.44, 0.4, -0.34, -1.02, -0.87, -1.7, 1.4, -0.59, -0.76, 1.08, -0.57, 0.08, -0.12, -0.4, 0.14, -0.31, 0.1, 1.48, -0.16, 0.08, 1.06, 0.54, 0.39, -1.5, -0.91, -0.11, 0.09, -0.39, -1.09, 1.17, -0.06, -0.07, 0.53, 0.74, -0.83, -0.46, -0.81, -0.48, 0.32, -0.8, -0.99, -1.75, 1.06, -1.14, 0.64, 0.18, 1.15, -0.43, 0.64, 0.58], "report": "Means over 120 cells, each ± its standard error. Learned potentials melted, quenched and relaxed them, and r²SCAN relaxed their middles further.\nLeft out: 7 because the gap was under 0.2 eV; 1 because an atom of the melt reached an outer face.\nThreshold shift from the blank: −0.06 ± 0.07 V. Single cells scatter by 0.78 V, with quartiles of −0.59, −0.05 and +0.49 V.\nThat is a dipole of −0.02 ± 0.03 D for each added cation, counted positive where the hafnia's side is positive.\nFrom the stack with no layer, the shift would be +0.22 ± 0.07 V. The check against measurements didn't settle which zero is better. The two zeros give opposite signs here.\nFormal ionic charges on the same atoms, with no electronic screening, would give −1.21 ± 0.32 V from the blank.\nIn 4 of the cells, HSE06 at fixed atoms moves the shift by −0.06 ± 0.02 V. That isn't included.\nMeasured with Sc alone, in other stacks: −0.05 V for a whole film of its oxide, with fixed charge taken out (Adachi et al., ECS Transactions 11(4), 157, 2007).\nNo measured shift was compared for Sn.\nSc: effective coordination number 4.6, with Sc–O bonds of 2.06 Å. Of its oxygens, 32% also bind Si and 57% Hf. Its depths have a standard deviation of 2.0 Å.\nSn: effective coordination number 4.9, with Sn–O bonds of 2.02 Å. Of its oxygens, 37% also bind Si and 55% Hf. Its depths have a standard deviation of 1.9 Å.\nAgainst the stack with no layer, Si–O–Si bridges change by −2.3 ± 0.2 a cell, and oxygens on just one Si by +4.8 ± 0.4. Against the blank, whose HfO₂ itself opens about two bridges, they change by −0.3 ± 0.2 and +0.8 ± 0.4.\nCells with an O–O bond: 3.\nThickness added to the stack with no layer: +2.64 ± 0.02 Å. The melt was held 2.63 Å taller, by an assumed 36.3 Å³ for each added cation with its oxygen, so this thickness mostly repeats an input.\nGap of the whole slab: 3.87 ± 0.06 eV, against 5.11 in the blank. It is r²SCAN's mean of 2.77 eV, plus the 1.10 eV that HSE06 adds in 4 of the cells.\nIn r²SCAN the highest filled state lies 95% on O, with 29% in the two unmelted outer layers. In r²SCAN the lowest empty state lies 57% on O, 33% on Sn, 5% on Hf, with 2% in the two unmelted outer layers. A state's shares are as our DFT code divides it among the atoms, and another division would give other shares.\nEnergy to take in a cation from Sc₂O₃ (space group 206, relaxed in r²SCAN in VASP) and SnO₂ (space group 136, relaxed in r²SCAN in VASP): +0.59 ± 0.03 eV. It includes what the fast quench leaves in the glass.\nr²SCAN's root mean square force on the melted atoms was 0.21 eV/Å before it relaxed them. The largest force left in a cell has a median of 0.10 eV/Å, and is at most 5.54.", "run_times": ["melt and quench of 2 cells with the learned potential PET-MAD, 64 runs (167 atoms): 2,119 to 5,516 s each on 4 vCPUs (AMD EPYC, Intel Xeon).", "r²SCAN relaxation in our DFT code, 127 runs (167 atoms): 116 to 1,240 s each on 16 vCPUs (AMD EPYC, Intel Xeon).", "HSE06 single point in our DFT code, 4 runs (167 atoms): 439 to 842 s each on 16 vCPUs (AMD EPYC, Intel Xeon)."]}